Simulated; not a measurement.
{"formula": "Tl2PbPuCl8", "space_group": "P2/m", "property": "band gap", "method": {"name": "HSE06, without phonons or spin–orbit coupling", "program": "dft", "known_error": "We have no test on such magnets, and in our tests on four magnetic dioxides of actinides HSE06 missed the measured gap by 0.3 eV on average."}, "notes": ["The least direct gap is taken within one spin.", "Spin–orbit coupling, which is left out, may change this gap.", "Coordinates of k are in the reciprocal axes of the conventional cell.", "The remaining notes are on the crystal's structure and ground state.", "A partly filled 5f shell has several states in r²SCAN, and a calculation can end in one that is up to 0.1 eV per atom above the lowest, with another gap and another ranking of the magnetic orders.", "r²SCAN puts the filled 5f levels of plutonium too high and the empty ones too low, so the real gap may be much wider than r²SCAN's, as it was by 1.5 to 2 eV in our tests of three dioxides.", "r²SCAN+rVV10 can choose the wrong magnetic order, or give one to a crystal that really has none."], "caution": "The crystal's structure or ground state is in some doubt; see the notes after the results.", "values": {"band_gap_eV": 1.5, "gap_type": "indirect, but nearly direct", "valence_top_at": "zone-boundary point k = (0.5, 0.5, −0.5)", "conduction_bottom_at": "zone-boundary point k = (0, 0.5, 0)", "least_direct_gap_eV": 1.53, "least_direct_gap_at": "zone-boundary point k = (0.5, 0.5, −0.5)", "band_gap_with_spin_orbit_eV": null}, "structure": {"cell": {"a": 7.612, "b": 8.791, "c": 5.682, "beta": 102.16}, "sites": [["Tl", "2i", 0, 0.2461, 0], ["Pb", "1g", 0.5, 0, 0.5], ["Pu", "1h", 0.5, 0.5, 0.5], ["Cl", "2m", 0.2772, 0, 0.0335], ["Cl", "2n", 0.3026, 0.5, 0.0753], ["Cl", "4o", 0.2804, 0.2769, 0.5645]], "relaxed_in": "r²SCAN+rVV10", "starting_structure": "a calculated one from the Alexandria database"}, "ground_state": {"method": "r²SCAN+rVV10", "program": "dft", "energy_above_hull_meV_per_atom": 81, "band_gap_eV": 0.43, "band_gap_with_spin_orbit_eV": 0.47, "magnetic_order": "ferromagnetic", "kind_of_order_is_decided_in_this_method": false}, "notes_on_the_results": {"notes": ["Both edges belong to the majority spin.", "HSE06 with spin–orbit coupling isn't set up here for magnets. The change that the coupling makes in r²SCAN+rVV10 would leave a gap of 1.55 eV, but what it does to this partly filled shell there needn't hold in HSE06.", "The remaining notes are on the crystal's structure and ground state.", "The crystal's relaxation moved far from the starting structure.", "The ground state's moments on plutonium are the spins alone, without the orbital moments that spin–orbit coupling brings. The real moments on plutonium, and their order, may be quite different, or they may vanish.", "The magnetic order is undecided, since the lowest states are too close to rank with confidence.", "The gap depends on the order: in r²SCAN+rVV10 and on the same k-points, another state, with opposed spins and no net moment, has a gap that is 0.10 eV wider.", "A run with spin–orbit coupling can settle in several states, so it was started both afresh and from the saved density of a run without the coupling. The start from the density gives the values with the coupling, since it ended 69 meV per Pu atom below the fresh start, which had a gap of 0.76 eV. These starts can't rule out a still lower state. Each run that read the density was on the DFT code, and its time includes a repeat of the run that saved it."]}, "run_times": {"this_property": ["HSE06 single point with band energies, 2 runs (12 atoms, 20 k-points, bands at 8 k-points, spin-polarised): 7.4 to 7.7 min each on 16 vCPUs (Intel Xeon).", "PBEsol+U single point, 2 runs (12 atoms, 8 k-points, spin-polarised): 19 to 22 s each on 4 vCPUs (Intel Xeon).", "PBEsol+U search for the lowest filling of the orbitals (12 atoms, 8 k-points, spin-polarised, light settings): 2.2 min on 4 vCPUs (Intel Xeon).", "Together these used 4.2 vCPU-hours."]}}